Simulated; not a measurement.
{"formula": "CrPSe3S", "space_group": "C2/m", "property": "lattice thermal conductivity", "of": {"temperature_K": 300}, "method": {"name": "the phonons' Boltzmann equation with three-phonon, four-phonon and isotope scattering but none by spins, and wave-like tunnelling between branches, on forces from r²SCAN+rVV10", "program": "The DFT code, phono3py 4.13 and FourPhonon 1.3, with our own scripts for the force constants", "known_error": "In our test of r²SCAN+rVV10 near 300 K on 14 crystals of layers or chains, and none of molecules, it was typically a factor of 1.4 from the measured value, and mostly too high. None of those was a metal or a magnet, or held hydrogen."}, "notes": ["Se and S are ordered here on sites with like surroundings, over which a real sample may mix them at random. The conductivity is the ordered model's. Scattering by disorder is left out, so the disordered alloy's may be several times lower, above all where it mixes unlike masses.", "The conductivity is a mean over directions, for the perfect lattice as it is at 0 K, whether or not that survives to this temperature.", "The force constants were fitted to the forces in 58 randomly displaced supercells, with Born charges found by perturbation theory with PBEsol+U, on the crystal as relaxed in that, with a U of 2.8 eV on Cr.", "Across weak bonds the value is the least sure: in three layered crystals, other random supercells moved it by 11 to 24%, and the ratio of the best direction to the worst by up to 37%.", "The forces are those of the antiferromagnetic state that was calculated, at 0 K. Heat that the spins carry is left out, and so is their scattering of phonons. That scattering would lower the lattice's part, above all where the spins are disordered. In our test at 300 K, MnF₂, MnO and MnTe, and NiO and Fe₂O₃ with a U, came out at 0.7 to 1.4 times their measured conductivities, but Cr₂O₃ at 3.4 times.", "The strongest bonds set the cubic forces' share, which says little of a loosely held atom.", "The carriers' medians are weighted by the heat that each mode carries, and that of the free path needn't be the product of the other two. These medians follow whichever modes still carry the heat, so more scattering can raise them.", "The carriers' speed along a direction is only its part that way, and the figures that name no direction are of the mean.", "Branches are counted from the lowest at each wavevector.", "The phonons' mesh has 810 wavevectors, and a listed mode's share of the heat is that of all its equivalent wavevectors together. The modes nearest Γ also stand for the longer waves that the mesh misses, so their shares, and those of the lowest frequencies, depend on the mesh.", "Tunnelling between branches is in the conductivity, and is left out of the shares of the heat and of the medians.", "An element's sites are numbered in the order in which the structure lists them.", "The heat capacity and the diffusivity too are the vibrations' alone.", "Wavevectors q are in the reciprocal axes of the conventional cell.", "The remaining notes are on the crystal's structure and ground state.", "Without a U, the gap in r²SCAN+rVV10 of a compound with moments on an open d shell can be several times too narrow.", "r²SCAN+rVV10 can choose the wrong magnetic order, or give one to a crystal that really has none."], "values": {"conductivity_W_per_m_K": 4.3, "conductivity_by_axis_W_per_m_K": {"a": 7.0, "b": 4.7, "c": 1.1}, "isotopically_pure_conductivity_W_per_m_K": 4.4, "conductivity_in_100_nm_grains_W_per_m_K": 2.5, "conductivity_by_axis_within_one_100_nm_grain_W_per_m_K": {"a": 4.1, "b": 2.8, "c": 0.61}, "frequency_below_which_heat_is_carried_in_100_nm_grains_cm-1": {"50%": 45, "90%": 134}, "percent_of_heat_by_the_lowest_three_branches_in_100_nm_grains": 62, "lattice_thermal_diffusivity_mm2_per_s": 2.7, "isochoric_heat_capacity_MJ_per_m3_K": 1.61, "heat_carriers": {"median_free_path_nm": 60, "median_speed_km_per_s": 2.0, "median_lifetime_ps": 27, "percent_of_heat_capacity_that_carries_half_the_heat": 0.92}, "heat_carriers_along_the_best_direction": {"median_speed_km_per_s": 1.9, "median_lifetime_ps": 26, "percent_of_heat_capacity_that_carries_half_the_heat": 0.58}, "heat_carriers_along_the_worst_direction": {"median_speed_km_per_s": 1.3, "median_lifetime_ps": 42, "percent_of_heat_capacity_that_carries_half_the_heat": 0.14}, "frequency_below_which_heat_is_carried_cm-1": {"50%": 37, "90%": 116}, "percent_of_heat_by_frequency_cm-1": {"0 to 20": 12, "20 to 40": 48, "40 to 60": 18, "60 to 80": 4, "80 to 100": 6, "100 to 120": 2, "120 to 140": 4, "140 to 160": 3, "over 160": 3}, "percent_of_heat_by_branch": {"1": 22, "2": 26, "3": 27, "4": 5, "5": 1, "6": 2, "7 to 36": 17}, "modes_that_carry_the_most_heat": [{"branch": 3, "at": "q = (1/5, 0, 0)", "equivalent_wavevectors": 2, "frequency_cm-1": 29, "speed_km_per_s": 4.8, "lifetime_ps": 110, "percent_of_heat": 4.5}, {"branch": 3, "at": "q = (0, 1/9, 0)", "equivalent_wavevectors": 2, "frequency_cm-1": 21, "speed_km_per_s": 4.0, "lifetime_ps": 120, "percent_of_heat": 2.9}, {"branch": 3, "at": "q = (1/5, 1/9, 0)", "equivalent_wavevectors": 4, "frequency_cm-1": 37, "speed_km_per_s": 4.5, "lifetime_ps": 41, "percent_of_heat": 2.4}, {"branch": 3, "at": "q = (0, 1/9, 1/9)", "equivalent_wavevectors": 4, "frequency_cm-1": 22, "speed_km_per_s": 3.5, "lifetime_ps": 58, "percent_of_heat": 2.1}, {"branch": 2, "at": "q = (0, 1/9, 0)", "equivalent_wavevectors": 2, "frequency_cm-1": 16, "speed_km_per_s": 3.1, "lifetime_ps": 140, "percent_of_heat": 2.1}, {"branch": 2, "at": "q = (1/5, 1/9, 0)", "equivalent_wavevectors": 4, "frequency_cm-1": 20, "speed_km_per_s": 2.6, "lifetime_ps": 85, "percent_of_heat": 1.8}, {"branch": 3, "at": "q = (1/5, 0, −1/9)", "equivalent_wavevectors": 2, "frequency_cm-1": 31, "speed_km_per_s": 4.4, "lifetime_ps": 59, "percent_of_heat": 1.7}, {"branch": 3, "at": "q = (1/5, 1/9, −1/9)", "equivalent_wavevectors": 4, "frequency_cm-1": 38, "speed_km_per_s": 4.3, "lifetime_ps": 35, "percent_of_heat": 1.7}], "heat_capacity_weighted_anharmonic_linewidth_percent_of_frequency": 0.9, "cubic_forces_at_classical_thermal_displacements_percent_of_harmonic": 17, "four_phonon_percent_of_heat_carrying_phonons_scattering": 9, "tunnelling_percent_of_conductivity": 2}, "structure": {"cell": {"a": 11.434, "b": 7.463, "c": 6.455, "beta": 90.91}, "sites": [["Cr", "4g", 0, 0.2415, 0], ["P", "4i", 0.2004, 0, 0.8383], ["Se", "4i", 0.3976, 0, 0.8061], ["Se", "8j", 0.1334, 0.2438, 0.6947], ["S", "4i", 0.1249, 0, 0.1314]], "relaxed_in": "r²SCAN+rVV10", "starting_structure": "a calculated one from the Open Quantum Materials Database"}, "ground_state": {"method": "r²SCAN+rVV10", "program": "dft", "energy_above_hull_meV_per_atom": 12, "magnetic_order": "antiferromagnetic"}, "notes_on_the_results": {"notes": ["The conductivity would be 11% higher without four-phonon scattering, and 4% lower in the relaxation-time approximation.", "Our own correction for the longest sound waves, which phono3py's mesh samples poorly, gives 12% of the conductivity.", "The grains' walls are taken to scatter every phonon. The conductivity in grains includes 0.09 W/(m K) of tunnelling, which was calculated again with the walls' scattering added to the modes' widths. The values by axis within one grain include tunnelling.", "By the fitted force constants, the lowest optical mode at Γ is 45 cm⁻¹, with 94% of its kinetic energy on Se (90% on Se2); and the lowest mode of the waves that double the cell, at q = (0, 0, 1/2), is 21 cm⁻¹, moving the atoms mostly along b, with 70% of its kinetic energy on Se (51% on Se2 and 19% on Se1) and 14% on Cr. Under 40 cm⁻¹ the fit can be off by tens of cm⁻¹, and can hide a weak instability. A mode can be low because its atoms are heavy, so these shares needn't show which atom is held most loosely.", "A separate calculation of its harmonic spectrum, by frozen waves, found no imaginary mode at its own wavevectors."]}, "run_times": {"this_property": ["Drawing of randomly displaced supercells: 1 s on 4 vCPUs (AMD EPYC).", "r²SCAN+rVV10 single point, 62 runs (spin-polarised): from 42 s (72 atoms, 6 k-points) to 2.9 min (120 atoms, 6 k-points) on 16 vCPUs, summing to 82 min.", "PBEsol+U single point (24 atoms, 18 k-points, spin-polarised): 20 s on 4 vCPUs (AMD EPYC).", "PBEsol+U single point (24 atoms, 128 k-points, spin-polarised): 25 s on 16 vCPUs (AMD EPYC).", "PBEsol+U relaxation, 2 runs (24 atoms, spin-polarised): 22 s (75 k-points, 2 steps) and 27 s (36 k-points, 8 steps) on 16 vCPUs (AMD EPYC).", "PBEsol+U single point with band energies, 2 runs (24 atoms, 75 k-points, spin-polarised): 23 s (bands at 18 k-points) and 58 s (bands at 104 k-points) on 16 vCPUs (AMD EPYC).", "PBEsol+U DFPT permittivity and Born charges with their ground state (24 atoms, 75 k-points, further k-points of its own for the field's response, spin-polarised): 14 min on 16 vCPUs (AMD EPYC).", "phono3py and FourPhonon, phonon Boltzmann transport with three-phonon scattering and randomly sampled four-phonon processes, after a fit of force constants to given forces (12 atoms, 810 three-phonon q-points): 6.6 min on 16 vCPUs (AMD EPYC).", "Together these used 28 vCPU-hours."]}}